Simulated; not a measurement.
{"formula": "In3UI7", "space_group": "P1", "property": "Bader charges", "method": {"name": "r²SCAN+U (U = 1 eV on uranium), with Bader's analysis of the density", "program": "our DFT code", "known_error": "In our tests on over 100 crystals, our DFT code's and VASP's mean charges of an element differed by 0.01 e in the median, and by about 0.3 e at most, in perchlorates, where our DFT code's match a calculation with all the electrons."}, "notes": ["Sites are numbered by element in the order of the structure's list, and are given only where an element's atoms differ by 0.05 e or more.", "A Bader charge is not an oxidation state: in a salt it's usually smaller, and in an alloy it also counts how the atoms share the space.", "Our own script averages the atoms' charges, and gives any maximum of the density on a bond between two like atoms of a non-metal or metalloid to those atoms.", "The values leave out spin–orbit coupling.", "The remaining notes are on the crystal's structure and ground state.", "The ground state's moments on uranium are the spins alone, without the orbital moments that spin–orbit coupling brings. The real moments on uranium, and their order, may be quite different, or they may vanish.", "An order of f orbitals can distort a crystal far more here than it really does.", "In our tests on UO₂, CeO₂ and CeF₃, the gap in r²SCAN+U was about 1 to 3 eV too narrow (against the measured gaps in Chen and Kaltsoyannis, J. Phys. Chem. C 126, 11426, 2022; Lukens et al., Chemical Science, 2023; and Itoh et al., Journal of Luminescence, 2009).", "r²SCAN+U can choose the wrong magnetic order, or give one to a crystal that really has none."], "caution": "The crystal's structure or ground state is in some doubt; see the notes after the results.", "values": {"mean_charges_e": {"In": 0.66, "U": 2.03, "I": -0.57}, "charges_of_unlike_sites_e": {"I1": -0.57, "I2": -0.55, "I3": -0.56, "I4": -0.59, "I5": -0.57, "I6": -0.6, "I7": -0.58}, "mean_basin_volumes_Å3": {"In": 33.1, "U": 22.6, "I": 48.5}}, "structure": {"cell": {"a": 7.534, "b": 8.797, "c": 8.971, "alpha": 110.21, "beta": 104.14, "gamma": 107.31}, "sites": [["In", "1a", 0, 0, 0], ["In", "1a", 0.1649, 0.8119, 0.541], ["In", "1a", 0.5387, 0.3518, 0.1717], ["U", "1a", 0.8383, 0.3987, 0.7094], ["I", "1a", 0.1191, 0.2137, 0.7467], ["I", "1a", 0.2462, 0.7285, 0.8848], ["I", "1a", 0.4467, 0.1141, 0.4069], ["I", "1a", 0.6395, 0.1287, 0.8491], ["I", "1a", 0.6897, 0.6559, 0.6036], ["I", "1a", 0.8106, 0.6377, 0.0577], ["I", "1a", 0.9602, 0.3598, 0.3833]], "relaxed_in": "r²SCAN+U (U = 1 eV on uranium)", "starting_structure": "a calculated one from the Alexandria database"}, "ground_state": {"method": "r²SCAN+U", "program": "our DFT code", "energy_above_hull_meV_per_atom": 92, "magnetic_order": "ferromagnetic", "kind_of_order_is_decided_in_this_method": false}, "notes_on_the_results": {"notes": ["The basins leave out 6% of the cell, where the density is under 0.001 electrons per bohr³.", "The remaining notes are on the crystal's structure and ground state.", "The crystal's relaxation moved far from the starting structure.", "The crystal's relaxation began in space group Cm with 11 atoms in the primitive cell, and didn't keep that symmetry.", "The magnetic order is undecided, since the lowest states are too close to rank with confidence."]}, "run_times": {"this_property": ["Our DFT code, r²SCAN+U single point with Bader charges (11 atoms, 96 k-points, spin-polarised): 2.2 min on 16 vCPUs (AMD EPYC)."]}}